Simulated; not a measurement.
{"formula": "Y3MgO", "space_group": "Pm-3m", "property": "core-level binding energy in X-ray photoemission", "of": {"line": "Mg 2p3/2"}, "method": {"name": "HSE06 without the valence electrons' spin–orbit coupling, with a core electron lifted to the Fermi level on one atom in a supercell of 40 atoms, and the valence electrons relaxed (ΔSCF)", "program": "dft", "known_error": "In our tests without moments, this calculation in HSE06 missed 25 measured lines of B to Ti by 0.45 eV on average, mostly on the low side."}, "notes": ["The energies are the calculation's own, with no measured line to set their scale. In the supercell, the DFT code's search for a lower state of the electrons was off. Satellites, vibrations and surfaces are left out."], "structure": {"cell": {"a": 4.835}, "sites": [["Y", "3c", 0, 0.5, 0.5], ["Mg", "1a", 0, 0, 0], ["O", "1b", 0.5, 0.5, 0.5]], "relaxed_in": "r²SCAN", "starting_structure": "a calculated one from the Alexandria database"}, "values": {"binding_energy_from_the_fermi_level_eV": 48.58, "counted_from": "the Fermi level"}, "ground_state": {"method": "r²SCAN", "program": "dft", "energy_above_hull_meV_per_atom": 28, "magnetic_order": "none"}, "notes_on_the_results": {"notes": ["The same calculation in plain r²SCAN gives 49.88 eV. Part of that difference is the core's own, and alike in all of the element's crystals."]}, "run_times": {"this_property": ["HSE06 single point (5 atoms, 256 k-points): 12 s on 16 vCPUs (AMD EPYC).", "HSE06 ΔSCF core-level binding energy from a ground state and a spin-polarised core-hole run (40 atoms, 32 k-points): 13 min on 32 vCPUs (AMD EPYC).", "r²SCAN single point (5 atoms, 256 k-points): 4 s on 4 vCPUs (AMD EPYC).", "r²SCAN ΔSCF core-level binding energy from a ground state and a spin-polarised core-hole run (40 atoms, 32 k-points): 49 s on 16 vCPUs (AMD EPYC).", "Together these used 7.3 vCPU-hours."]}}